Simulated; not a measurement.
{"formula": "Mn2VO6", "space_group": "P4_2/mnm", "property": "magnetic ordering temperature, exchange couplings and magnons", "method": {"name": "r²SCAN+U (U = 1.7 eV on Mn and 1 eV on V) fit to collinear orders' energies, with a classical Monte Carlo", "program": "The DFT code and UppASD 6.0.2", "known_error": "On oxides and fluorides with a U it was mostly too low, and came within a quarter of the measured ordering temperature for 7 of 9 in our first test but only 1 of 11 in a second, where it gave 0.1 to 2 times the measured one, and it was far too high for a ferromagnetic iodide."}, "notes": ["The couplings are from the energies of collinear orders, with the relaxed crystal held. 23 runs were made, in cells of up to 36 atoms. The k-meshes have 60 to 100 points.", "The Curie–Weiss temperature is much rougher than an ordering temperature, and can have the wrong sign where couplings compete.", "A coupling's neighbours are the number of such pairs that an atom of its first site has, on average.", "With a U the couplings and magnons may still be too strong. Classical spins order too low, which can hide that in the temperature.", "The remaining notes are on the crystal's structure and ground state.", "In our tests on oxides, the gap in r²SCAN with a U missed measured ones by 0.5 eV on average, and was about as often too wide as too narrow.", "r²SCAN+U can choose the wrong magnetic order, or give one to a crystal that really has none."], "caution": "The crystal's structure or ground state is in some doubt; see the notes after the results.", "structure": {"cell": {"a": 4.432, "c": 8.703}, "sites": [["Mn", "4e", 0, 0, 0.3331], ["V", "2a", 0, 0, 0], ["O", "4f", 0.305, 0.305, 0], ["O", "8j", 0.3051, 0.3051, 0.3328]], "relaxed_in": "r²SCAN+U (U = 1.7 eV on Mn and 1 eV on V)", "starting_structure": "a calculated one from the Alexandria database"}, "values": {"curie_temperature_K": 153, "mean_field_temperature_K": 281, "curie_weiss_temperature_K": 79, "model_keeps_the_order": true, "magnon_bandwidth_meV": 295, "spin_wave_stiffness_meV_Å2": 47, "exchange_stiffness_pJ_per_m": 1.6, "mean_spins_with_what_they_induce_μB": {"Mn": 3.0, "V": 1.0}, "chief_couplings": [{"pair": "Mn–V", "distance_Å": 2.9, "neighbours": 1, "J_meV": 20.7}, {"pair": "Mn–V", "distance_Å": 3.45, "neighbours": 2, "J_meV": 17.3}, {"pair": "Mn–V", "distance_Å": 3.45, "neighbours": 2, "J_meV": 3.4}, {"pair": "Mn–V", "distance_Å": 5.8, "neighbours": 1, "J_meV": 1.2}, {"pair": "Mn–Mn", "distance_Å": 3.45, "neighbours": 4, "J_meV": -3.1}, {"pair": "Mn–Mn", "distance_Å": 5.3, "neighbours": 4, "J_meV": -0.8}, {"pair": "Mn–Mn", "distance_Å": 6.27, "neighbours": 2, "J_meV": -2.2}, {"pair": "V–V", "distance_Å": 6.27, "neighbours": 2, "J_meV": -6.9}]}, "ground_state": {"method": "r²SCAN+U", "program": "dft", "energy_above_hull_meV_per_atom": 16, "magnetic_order": "ferromagnetic"}, "notes_on_the_results": {"notes": ["They are fitted to E = −Σ J e·e over pairs of unit vectors, so a positive J favours parallel spins. There are 16 couplings, out to 6.3 Å, which take in those of longer bonds. Of the couplings, 8 are too small to tell from none, and taken as none. The fit misses the energies by 0.57 meV per spin, where those energies span 85 meV per spin.", "All of one atom's couplings add up to: Mn +43.3, V +113 meV.", "In the model this order is stable against every small turn, so no spiral, canting or other order lies lower.", "The magnons are from linear spin-wave theory without anisotropy. Their stiffness is the geometric mean of three principal values that run from 26 to 150 meV Å².", "With the same couplings, quantum spins that all had one S would have mean-field and Curie–Weiss temperatures (S + 1)/S times as large as these classical ones. But the model's moments differ in size, and if the real spins do too, no such factor holds.", "The remaining notes are on the crystal's structure and ground state.", "The gap depends on the magnetic order: on the k-points of the final runs in r²SCAN+U, an order with opposed spins at +15.6 meV per Mn or V atom has a gap about 0.4 eV wider than the given order's."]}, "run_times": {"this_property": ["r²SCAN+U single point, 6 runs (18 atoms, 100 k-points, spin-polarised): 18 to 37 s each on 4 vCPUs (AMD EPYC), summing to 2.4 min.", "r²SCAN+U single point, 17 runs (36 atoms, spin-polarised): from 15 s to 43 s (both of those: 75 k-points) on 16 vCPUs (AMD EPYC), summing to 6.2 min.", "UppASD, classical Heisenberg Monte Carlo temperature scan with the model's ground state and spin waves (6 spins and 46 couplings per cell, supercells of some thousands of spins): 26 s on 16 vCPUs (Intel Xeon).", "Together these used 1.9 vCPU-hours."]}}